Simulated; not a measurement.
{"formula": "VP2O7", "space_group": "P2_1", "property": "effective masses", "method": {"name": "r²SCAN+U without spin–orbit coupling or phonons, as the bare bands' conductivity masses, averaged over each edge's carriers at 300 K", "program": "The DFT code and BoltzTraP2 26.3.1"}, "notes": ["A carrier's mass is the harmonic mean over directions.", "The distance to the next band is the least at one k-point, among the states within 0.1 eV of the edge.", "A density-of-states mass is that of one band with both spins which would hold as many carriers.", "The moments are held in their order, which a real crystal may have lost at 300 K. Another order, even of nearly the same energy, can halve or double a heavy mass.", "These masses can depend strongly on the U, and with the same U two codes differed by a quarter in one of our tests. Real carriers in such a crystal may hop as small polarons, which are left out.", "Coordinates of k are in the reciprocal axes of the conventional cell.", "The remaining notes are on the crystal's structure and ground state.", "r²SCAN+U can choose the wrong magnetic order, or give one to a crystal that really has none.", "A U can give moments to a compound with one d electron that really has none, as it does the metal SrVO₃, and VO₂, whose ions really pair."], "caution": "Some of these results are doubtful; see the notes after them.", "structure": {"cell": {"a": 4.803, "b": 7.903, "c": 6.893, "beta": 106.02}, "sites": [["V", "2a", 0.2124, 0, 0.2264], ["P", "2a", 0.2332, 0.2688, 0.602], ["P", "2a", 0.3929, 0.682, 0.0094], ["O", "2a", 0.0301, 0.8249, 0.33], ["O", "2a", 0.1359, 0.1668, 0.411], ["O", "2a", 0.1563, 0.5507, 0.9631], ["O", "2a", 0.2797, 0.8603, 0.0146], ["O", "2a", 0.4108, 0.1389, 0.7687], ["O", "2a", 0.4114, 0.1722, 0.1315], ["O", "2a", 0.4252, 0.4191, 0.5905]], "relaxed_in": "r²SCAN+U (U = 1 eV on V)", "starting_structure": "a measured one from the Crystallography Open Database"}, "values": {"electron_mass_mₑ": 4.6, "electron_masses_by_direction_mₑ": {"at 4° from a": 1.7, "along b": 23, "at 4° from the normal to the ab plane": 34}, "electron_density_of_states_mass_mₑ": 7.3, "effective_density_of_conduction_states_at_300_K_per_cm3": 5e+20, "conduction_bottom_at": "near k = (0.06, 0, 0.37)", "distance_to_the_next_conduction_band_of_its_spin_eV": 0.0, "distance_to_the_conduction_bottom_of_the_other_spin_eV": 0.84, "hole_mass_mₑ": 5.1, "hole_masses_by_direction_mₑ": {"at 18° from the normal to the bc plane": 4.0, "along b": 4.8, "at 18° from c": 7.8}, "hole_density_of_states_mass_mₑ": 2.9, "effective_density_of_valence_states_at_300_K_per_cm3": 1.2e+20, "valence_top_at": "Γ", "distance_to_the_next_valence_band_of_its_spin_eV": 0.07, "distance_to_the_valence_top_of_the_other_spin_eV": 1.09}, "ground_state": {"method": "r²SCAN+U", "program": "dft", "energy_above_hull_meV_per_atom": 0, "magnetic_order": "ferromagnetic", "kind_of_order_is_decided_in_this_method": false}, "notes_on_the_results": {"notes": ["The conduction band comes within 0.02 eV of its bottom at Γ too.", "The gap of these bands, 1.11 eV, is well under HSE06's, 2.79, but HSE06 can overstate the gaps of such compounds, so either may be the nearer.", "The remaining notes are on the crystal's structure and ground state.", "The magnetic order is undecided, since the lowest states are too close to rank with confidence.", "The gap depends on the order: in r²SCAN+U and on the same k-points, another state, with opposed spins and no net moment, has a gap that is 0.26 eV wider."], "on_the_method": {"known_error": "We have no test on magnets or on bands as narrow as its electrons' and holes', whose masses depend strongly on the functional and the U, and whose real carriers often hop as small polarons."}}, "run_times": {"this_property": ["r²SCAN+U single point with band energies, 7 runs (20 atoms, 160 k-points, spin-polarised): from 47 s (bands at 41 k-points) to 3.2 min (bands at 320 k-points) on 16 vCPUs, summing to 16 min.", "BoltzTraP2, band interpolation and Boltzmann transport (20 atoms, 6 bands, 618 irreducible k-points): 21 s on 4 vCPUs (Intel Xeon).", "Together these used 4.2 vCPU-hours."]}}